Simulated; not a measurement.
{"formula": "MnRhO4", "space_group": "P2_1/c", "property": "band gap", "method": {"name": "HSE06, without phonons or spin–orbit coupling", "program": "dft", "known_error": "In our tests on 44 magnetic insulators of 3d metals, HSE06 missed the measured gap, mostly an edge of absorption, by 0.7 eV on average, and was usually too wide."}, "notes": ["The least direct gap is taken within one spin.", "HSE06's band edges were sought on its k-mesh, at points where the ground state's bands lie at or near their edges, and where its own levels pointed to a narrower gap. So a place that symmetry doesn't fix is usually taken from those bands, and is only rough.", "An atomic sphere holds only a third to three quarters of a 4d or 5d ion's spin.", "Coordinates of k are in the reciprocal axes of the conventional cell.", "The remaining notes are on the crystal's structure and ground state.", "r²SCAN+U can choose the wrong magnetic order, or give one to a crystal that really has none."], "caution": "Some of these results are doubtful; see the notes after them.", "values": {"band_gap_eV": 0.67, "gap_type": "indirect", "valence_top_at": "zone-boundary point k = (0.5, 0, −0.5)", "conduction_bottom_at": "Γ", "least_direct_gap_eV": 0.98, "least_direct_gap_at": "near k = (0.38, 0, −0.62)", "sizes_of_the_largest_moments_within_atomic_spheres_μB": {"Mn": 2.62, "Rh": 0.5, "O": 0.13}}, "structure": {"cell": {"a": 5.375, "b": 4.422, "c": 5.382, "beta": 112.69}, "sites": [["Mn", "2a", 0, 0, 0], ["Rh", "2d", 0.5, 0, 0.5], ["O", "4e", 0.1494, 0.2137, 0.3294], ["O", "4e", 0.3357, 0.6968, 0.6447]], "relaxed_in": "r²SCAN+U (U = 1.7 eV on Mn)", "starting_structure": "a calculated one from the Alexandria database"}, "ground_state": {"method": "r²SCAN+U", "program": "dft", "energy_above_hull_meV_per_atom": 21, "band_gap_eV": 0.0, "magnetic_order": "ferrimagnetic", "kind_of_order_is_decided_in_this_method": false}, "notes_on_the_results": {"notes": ["Both edges belong to the majority spin.", "HSE06 can hold up moments and open a false gap in a compound of a 4d or 5d metal that is really a metal, as many ruthenates and molybdates are.", "The structure was relaxed as a metal's, since r²SCAN+U leaves it no gap.", "The remaining notes are on the crystal's structure and ground state.", "The magnetic order is undecided, since the lowest states are too close to rank with confidence.", "The crystal comes out as a metal with its U, which suits insulators: a U favours moments, and an order of charges or orbitals that would open a gap can be missed.", "The ground state leaves out spin–orbit coupling, which is strong on Rh, and can change or remove the moments, and with them the order and any gap."]}, "run_times": {"this_property": ["HSE06 single point with band energies, 4 runs (12 atoms, 126 k-points, spin-polarised): from 37 s (bands at 11 k-points) to 60 s (bands at 12 k-points) on 16 vCPUs (AMD EPYC), summing to 3.3 min.", "PBEsol+U single point, 6 runs (12 atoms, 24 k-points, spin-polarised): 4 to 8 s each on 4 vCPUs (AMD EPYC), summing to 29 s.", "PBEsol+U search for the lowest filling of the orbitals (12 atoms, 24 k-points, spin-polarised, light settings): 6 s on 4 vCPUs (AMD EPYC).", "Together these used 56 vCPU-minutes."]}}